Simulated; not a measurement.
{"formula": "LiVN2", "space_group": "I-42d", "property": "band gap", "method": {"name": "HSE06, without phonons or spin–orbit coupling, but for the values that name the coupling", "program": "dft", "known_error": "In our tests on 150 semiconductors to which it gave 1 to 4 eV, HSE06 missed the measured gap by 0.3 eV on average, and was up to about 1 eV too narrow in ionic ones."}, "notes": ["HSE06's band edges were sought on its k-mesh, at points where the ground state's bands lie at or near their edges, and where its own levels pointed to a narrower gap. So a place that symmetry doesn't fix is usually taken from those bands, and is only rough.", "Coordinates of k are in the reciprocal axes of the conventional cell."], "values": {"band_gap_eV": 2.26, "gap_type": "indirect", "valence_top_at": "near k = (0.56, 0, 0)", "conduction_bottom_at": "Γ", "least_direct_gap_eV": 2.68, "least_direct_gap_at": "near k = (0.56, 0, 0)", "band_gap_with_spin_orbit_eV": 2.26}, "structure": {"cell": {"a": 4.633, "c": 8.373}, "sites": [["Li", "4a", 0, 0, 0], ["V", "4b", 0, 0, 0.5], ["N", "8d", 0.3071, 0.25, 0.125]], "relaxed_in": "r²SCAN", "starting_structure": "a calculated one from the Alexandria database"}, "ground_state": {"method": "r²SCAN", "program": "dft", "energy_above_hull_meV_per_atom": 20, "band_gap_eV": 1.64, "magnetic_order": "none"}, "notes_on_the_results": {"notes": ["Spin–orbit coupling doesn't change the gap in r²SCAN on this structure, and so is taken not to change HSE06's.", "The remaining notes are on the crystal's structure and ground state.", "The crystal lies 20 meV per atom above another structure of this formula, one from the Materials Project in space group Pna2_1."]}, "run_times": {"this_property": ["HSE06 single point with band energies (8 atoms, 5×5×5 k-mesh, bands at 5 k-points): 9 s on 16 vCPUs (AMD EPYC).", "r²SCAN+SOC single point with band energies (8 atoms, 5×5×5 k-mesh, with a search for the band edges over many further k-points): 10 s on 16 vCPUs (Intel Xeon).", "Together these used 5.1 vCPU-minutes.", "Of these, the runs added for a study of the band edges with spin–orbit coupling (methods run: r²SCAN+SOC) used 2.7 vCPU-minutes.", "A calculation may also rest on runs that weren't added for it."]}}